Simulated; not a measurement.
{"formula": "Zn3Al24O40", "space_group": "Cm", "property": "Bader charges", "method": {"name": "r²SCAN, with Bader's analysis of the density", "program": "our DFT code", "known_error": "In our tests on over 100 crystals, our DFT code's and VASP's mean charges of an element differed by 0.01 e in the median, and by about 0.3 e at most, in perchlorates, where our DFT code's match a calculation with all the electrons."}, "notes": ["Sites are numbered by element in the order of the structure's list, and are given only where an element's atoms differ by 0.05 e or more.", "A Bader charge is not an oxidation state: in a salt it's usually smaller, and in an alloy it also counts how the atoms share the space.", "Our own script averages the atoms' charges, and gives any maximum of the density on a bond between two like atoms of a non-metal or metalloid to those atoms.", "Electrons between the atoms, as in an electride, count as an atom's unless the density has a maximum there.", "The remaining notes are on the crystal's structure and ground state.", "r²SCAN can give a metal moments that are too large, or that the real one lacks, and can choose the wrong order."], "caution": "The crystal's structure or ground state is in some doubt; see the notes after the results.", "values": {"mean_charges_e": {"Zn": 1.35, "Al": 2.58, "O": -1.65}, "charges_of_unlike_sites_e": {"Zn1": 1.33, "Zn2": 1.35, "Zn3": 1.38, "O1": -1.7, "O2": -1.74, "O3": -1.06, "O4": -1.61, "O5": -1.73, "O6": -1.75, "O7": -1.62, "O8": -1.61, "O9": -1.73, "O10": -1.7, "O11": -1.74, "O12": -1.41, "O13": -1.73, "O14": -1.73, "O15": -1.73, "O16": -1.71, "O17": -1.68, "O18": -1.73, "O19": -1.64, "O20": -1.74, "O21": -1.71, "O22": -1.72, "O23": -1.61, "O24": -1.68, "O25": -1.69, "O26": -1.73, "O27": -1.7, "O28": -1.41, "O29": -1.62, "O30": -1.62}, "mean_basin_volumes_Å3": {"Zn": 9.7, "Al": 3.3, "O": 13.0}}, "structure": {"cell": {"a": 9.741, "b": 5.664, "c": 23.031, "beta": 98.09}, "sites": [["Zn", "2a", 0.0005, 0, -0.0002], ["Zn", "2a", 0.1987, 0, 0.6039], ["Zn", "2a", 0.4011, 0, 0.1989], ["Al", "2a", 0.05, 0, 0.1443], ["Al", "2a", 0.1179, 0, 0.8685], ["Al", "2a", 0.1368, 0, 0.3785], ["Al", "2a", 0.2482, 0, 0.7448], ["Al", "2a", 0.3258, 0, 0.9746], ["Al", "2a", 0.4552, 0, 0.3487], ["Al", "2a", 0.5205, 0, 0.5755], ["Al", "2a", 0.5282, 0, 0.0763], ["Al", "2a", 0.6003, 0, 0.8017], ["Al", "2a", 0.65, 0, 0.9468], ["Al", "2a", 0.7276, 0, 0.6787], ["Al", "2a", 0.7944, 0, 0.4018], ["Al", "2a", 0.8548, 0, 0.5507], ["Al", "2a", 0.9242, 0, 0.2728], ["Al", "4b", 0.069, 0.2583, 0.4725], ["Al", "4b", 0.1771, 0.2539, 0.2721], ["Al", "4b", 0.2764, 0.2517, 0.0762], ["Al", "4b", 0.3755, 0.2579, 0.8686], ["Al", "4b", 0.4751, 0.253, 0.6787], ["O", "2a", 0.0709, 0, 0.7177], ["O", "2a", 0.0791, 0, 0.2277], ["O", "2a", 0.1539, 0, 0.5173], ["O", "2a", 0.196, 0, 0.0258], ["O", "2a", 0.2667, 0, 0.3239], ["O", "2a", 0.2758, 0, 0.8266], ["O", "2a", 0.3735, 0, 0.1168], ["O", "2a", 0.3947, 0, 0.6284], ["O", "2a", 0.4626, 0, 0.922], ["O", "2a", 0.4837, 0, 0.4255], ["O", "2a", 0.5733, 0, 0.7235], ["O", "2a", 0.5897, 0, 0.2335], ["O", "2a", 0.6671, 0, 0.5226], ["O", "2a", 0.677, 0, 0.0264], ["O", "2a", 0.7761, 0, 0.3229], ["O", "2a", 0.7761, 0, 0.8299], ["O", "2a", 0.8722, 0, 0.1163], ["O", "2a", 0.8756, 0, 0.6296], ["O", "2a", 0.9714, 0, 0.9133], ["O", "2a", 0.9808, 0, 0.4245], ["O", "4b", 0.0271, 0.2507, 0.8298], ["O", "4b", 0.033, 0.2291, 0.3227], ["O", "4b", 0.1158, 0.2837, 0.629], ["O", "4b", 0.1243, 0.2524, 0.1165], ["O", "4b", 0.2082, 0.2476, 0.4232], ["O", "4b", 0.2308, 0.2314, 0.9221], ["O", "4b", 0.323, 0.2522, 0.718], ["O", "4b", 0.3255, 0.2651, 0.2337], ["O", "4b", 0.4168, 0.2198, 0.0256], ["O", "4b", 0.4436, 0.2504, 0.5271]], "relaxed_in": "r²SCAN", "starting_structure": "a calculated one from the Materials Project"}, "ground_state": {"method": "r²SCAN", "program": "our DFT code", "energy_above_hull_meV_per_atom": 78, "magnetic_order": "ferromagnetic", "kind_of_order_is_decided_in_this_method": false}, "notes_on_the_results": {"notes": ["The remaining notes are on the crystal's structure and ground state.", "The magnetic order is undecided, since the lowest states are too close to rank with confidence.", "The ground state's Fermi level lies about 0.8 eV below a gap of about 4.3 eV, with 2 holes between them for every 67 atoms. The crystal's carriers and moments are those of holes in its anions' p bands. A functional without exact exchange spreads such holes too far, and so can a hybrid on the same symmetric structure. A real crystal would probably trap them, on single anions or in bonds between two, and not be a magnetic metal."]}, "run_times": {"this_property": ["Our DFT code, r²SCAN single point with Bader charges (67 atoms, 150 k-points, spin-polarised): 6.0 min on 16 vCPUs (AMD EPYC)."]}}